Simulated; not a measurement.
{"formula": "Cu2MnGaSe4", "space_group": "I-42m", "property": "magnetic ground state among collinear orders", "method": {"name": "r²SCAN", "program": "dft", "known_error": "On metals of V to Ni other than oxides and halides in our tests, it told rightly whether a magnet has a net moment or is an antiferromagnet in 82 of 96, made strong magnets' net moments 14% too large on average, and gave moments to 13 of 22 that have no magnetic order. Its competing phases and elements may have used any of our builds. Put on one zero, their energies agreed within 0.13 meV per atom in nine of ten, but about one magnetic run in fifty ended in another state."}, "notes": ["The moments are spins alone, and a site's is that within a sphere whose radius is about 0.4 of its atom's shortest bond.", "The polarisation is averaged over about 0.1 eV.", "Without a U, r²SCAN can turn an insulating sulfide or selenide with moments into a metal, as r²SCAN did GaV₄S₈ in our tests, though most such metals had no gap in HSE06 either.", "r²SCAN can give a metal moments that are too large, or that the real one lacks, and can choose the wrong order."], "caution": "Some of these results are doubtful; see the notes after them.", "structure": {"cell": {"a": 5.628, "c": 11.152}, "sites": [["Cu", "4d", 0, 0.5, 0.25], ["Mn", "2a", 0, 0, 0], ["Ga", "2b", 0, 0, 0.5], ["Se", "8i", 0.2445, 0.2445, 0.3703]], "relaxed_in": "r²SCAN", "starting_structure": "a calculated one from the Alexandria database"}, "values": {"magnetic_order": "ferromagnetic", "kind_of_order_is_decided_in_this_method": true, "net_moment_μB_per_formula_unit": 4.0, "magnetisation_T": 0.26, "site_moments_μB": {"Cu": -0.16, "Mn": 4.13, "Se": -0.05}, "spin_polarisation_at_fermi_level_percent": 100, "whole_band_gap_of_the_insulating_spin_eV": 1.48, "list_of_orders": [{"order": "parallel spins", "energy_meV_per_magnetic_atom": 0}, {"order": "spins opposed in 1/4 of the Mn–Mn pairs at 5.63 Å and 1/4 at 6.85 Å", "energy_meV_per_magnetic_atom": 36}, {"order": "spins opposed in all of the Mn–Mn pairs at 5.63 Å and half at 6.85 Å", "energy_meV_per_magnetic_atom": 69}, {"order": "spins opposed in none of the Mn–Mn pairs at 5.63 Å and all at 6.85 Å", "energy_meV_per_magnetic_atom": 77}]}, "ground_state": {"method": "r²SCAN", "program": "dft", "energy_above_hull_meV_per_atom": 12}, "notes_on_the_results": {"notes": ["By their coarse meshes of k-points, the list's energies can be several meV off.", "This is the lowest state found from seven collinear starts. The list's distances and energies, per Mn, are from rougher runs with fewer k-points, on the structure relaxed from parallel spins. With the two compared states relaxed and with the full k-points, the best other state of short period (spins opposed in all of the pairs at 5.63 Å and half at 6.85 Å) lies 63 meV per Mn higher. An order that turns over less often, as with two layers up and two down, or unevenly, as with one spin in four, lies closer to parallel spins, at +37 meV per Mn with the full k-points, but isn't counted as the best other state. The list leaves out further states, from +81 up.", "The Mn ions lie on a symmetry axis and, by a rough count from the net moment, may have their d level partly filled. Uniform strains that split it led to no clearly lower state, but no run started from a Jahn–Teller distortion that alternates from ion to ion. So r²SCAN could have missed a gap that needs such a distortion, or an order of the orbitals or charges.", "It is a half-metal, with its gap in the minority spin."]}}